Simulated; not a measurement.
{"formula": "Nb4NiSi", "space_group": "P4/mcc", "property": "Bader charges", "method": {"name": "r²SCAN, with Bader's analysis of the density", "program": "our DFT code", "known_error": "In our tests on over 100 crystals, our DFT code's and VASP's mean charges of an element differed by 0.01 e in the median, and by about 0.3 e at most, in perchlorates, where our DFT code's match a calculation with all the electrons."}, "notes": ["A Bader charge is not an oxidation state: in a salt it's usually smaller, and in an alloy it also counts how the atoms share the space.", "Our own script averages the atoms' charges, and gives any maximum of the density on a bond between two like atoms of a non-metal or metalloid to those atoms.", "Electrons between the atoms, as in an electride, count as an atom's unless the density has a maximum there.", "The remaining notes are on the crystal's structure and ground state.", "A real form can lie above another if it is made at high pressure or temperature. DFT can also misrank two forms, as r²SCAN puts rutile above anatase, and hcp Co above bcc."], "caution": "The crystal's structure or ground state is in some doubt; see the notes after the results.", "structure": {"cell": {"a": 6.218, "c": 4.947}, "sites": [["Nb", "8m", 0.155, 0.3364, 0], ["Ni", "2a", 0, 0, 0.25], ["Si", "2c", 0.5, 0.5, 0.25]], "relaxed_in": "r²SCAN", "starting_structure": "a calculated one from the Materials Project"}, "values": {"mean_charges_e": {"Nb": 0.62, "Ni": -1.24, "Si": -1.22}, "mean_basin_volumes_Å3": {"Nb": 16.1, "Ni": 14.5, "Si": 16.6}}, "ground_state": {"method": "r²SCAN", "program": "our DFT code", "energy_above_hull_meV_per_atom": 50, "magnetic_order": "none"}, "notes_on_the_results": {"notes": ["The remaining notes are on the crystal's structure and ground state.", "The crystal lies 50 meV per atom above another structure of this formula, one from our own calculations in space group P4/nbm."]}, "run_times": {"this_property": ["Our DFT code, r²SCAN single point with Bader charges (12 atoms, 448 k-points): 40 s on 4 vCPUs (Intel Xeon)."]}}